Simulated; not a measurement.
{"formula": "NiGaCr4Se8", "space_group": "F-43m", "property": "relaxed structure and formation energy", "method": {"name": "r²SCAN", "program": "dft", "known_error": "On compounds other than oxides and halides in our tests, it missed measured formation enthalpies by 0.06 eV per atom and volumes by 1.6% on average. Its competing phases and elements may have used one too. Put on one zero, their energies agreed within 0.13 meV per atom in nine of ten, but about one magnetic run in fifty ended in another state."}, "notes": ["A learned potential took the relaxation's first steps, and DFT finished it. No distortion of lower symmetry was looked for, except any that an order of spins or orbitals brings, so the crystal may be unstable against one.", "The hull is built from a list of measured and predicted phases of these elements, in the same method. Most of those were relaxed by a learned potential and then loosely by DFT, which in a few left the potential's cell as it was.", "In our tests the cohesive energies of 22 transition metals missed by 0.4 eV per atom on average, and a compound carries its elements' errors in proportion.", "A label such as Se1 counts that element's sites, in the structure's order.", "Our list of phases has no other structure of this formula, so none was compared.", "Its gap is called direct or indirect in the zone of the magnetic cell, which is twice as large as the crystal's primitive cell and folds its bands.", "r²SCAN's large moments can open a gap in a chalcogenide or pnictide of Fe, Co or Ni that is really a metal, as FeSe is, though a real gap may also be over twice as wide.", "r²SCAN can choose the wrong magnetic order, or give one to a crystal that really has none."], "values": {"formation_energy_eV_per_atom": -0.76, "energy_above_hull_meV_per_atom": 1, "cohesive_energy_eV_per_atom": 3.74, "band_gap_eV": 0.35, "gap_is_direct": false, "least_direct_gap_eV": 0.41, "density_g_per_cm3": 5.63, "volume_Å3_per_atom": 20.39, "magnetic_order": "antiferromagnetic", "kind_of_order_is_decided_in_this_method": true, "net_moment_μB_per_formula_unit": 0.0, "dimensions_of_bonding": 3, "is_polar": false, "nearest_neighbours_Å": {"Ni–Se": 2.36, "Ga–Se": 2.43, "Cr–Se": 2.51}, "neighbours": {"Ni": "4 Se at 2.36 Å [NiSe₄ tetrahedron]", "Ga": "4 Se at 2.43 Å [GaSe₄ tetrahedron]", "Cr": "6 Se (3 at 2.51 and 3 at 2.58 Å) [CrSe₆ octahedron, angles 83 to 93°]", "Se1": "1 Ga at 2.43 Å and 3 Cr at 2.58 Å", "Se2": "1 Ni at 2.36 Å and 3 Cr at 2.51 Å"}, "shortest_distances_of_other_pairs_Å": {"Cr–Cr": 3.55}, "lowest_mixture_of_other_formulas": [{"formula": "Cr2Se3", "space_group": "R-3", "share_of_atoms": 0.556, "formation_energy_eV_per_atom": -0.834, "structure_is_from": "the Materials Project"}, {"formula": "GaCrSe3", "space_group": "Pnma", "share_of_atoms": 0.318, "formation_energy_eV_per_atom": -0.795, "structure_is_from": "the Materials Project"}, {"formula": "NiSe", "space_group": "P6_3/mmc", "share_of_atoms": 0.064, "formation_energy_eV_per_atom": -0.348, "structure_is_from": "the Materials Project"}, {"formula": "Ni5GaSe2", "space_group": "I4/mmm", "share_of_atoms": 0.064, "formation_energy_eV_per_atom": -0.36, "structure_is_by_analogy": true}], "energy_above_that_mixture_meV_per_atom": 1}, "structure": {"cell": {"a": 10.452}, "sites": [["Ni", "4a", 0, 0, 0], ["Ga", "4c", 0.25, 0.25, 0.25], ["Cr", "16e", 0.6301, 0.6301, 0.6301], ["Se", "16e", 0.3843, 0.3843, 0.3843], ["Se", "16e", 0.8699, 0.8699, 0.8699]], "relaxed_in": "r²SCAN", "before_relaxation": {"source": "a guess, made by putting other elements into another crystal's structure, and relaxing or resizing it with learned potentials", "space_group": "F-43m", "cell": {"a": 10.48}, "sites": [["Ni", "4a", 0, 0, 0], ["Ga", "4c", 0.25, 0.25, 0.25], ["Cr", "16e", 0.6287, 0.6287, 0.6287], ["Se", "16e", 0.3839, 0.3839, 0.3839], ["Se", "16e", 0.8684, 0.8684, 0.8684]]}}, "notes_on_the_results": {"notes": ["Through its 4 Se, Ni shares corners with 12 Cr. Through its 4 Se, Ga shares corners with 12 Cr. Through its 6 Se, Cr shares edges with 6 Cr, and corners with 3 Ni and 3 Ga.", "The formation energy is relative to ferromagnetic fcc Ni, α-Ga, antiferromagnetic bcc Cr and trigonal Se.", "The relaxed crystal is itself among the listed phases, one built by analogy with a form of CuGaCr₄Se₈.", "In its magnetic order, a distortion strains the crystal by up to 1.8% and shifts atoms by up to 0.07 Å, which is averaged out in the structure that is given. Before that averaging, Cr has 6 Se at 2.50 to 2.59 Å."]}, "run_times": {"relaxation_and_ground_state": ["The learned potential PET-OMat, first guess at the structure, which DFT may not use (14 atoms): 9 s on 4 vCPUs (Intel Xeon).", "r²SCAN single point, 4 runs (14 atoms, spin-polarised): from 28 s (3×3×3 k-mesh) to 1.9 min (7×7×7 k-mesh) on 4 vCPUs (AMD EPYC), summing to 5.0 min.", "r²SCAN single point (28 atoms, 108 k-points, spin-polarised, light settings): 82 s on 16 vCPUs (AMD EPYC).", "r²SCAN relaxation (14 atoms, 5×5×5 k-mesh, spin-polarised, 5 steps): 72 s on 16 vCPUs (AMD EPYC).", "r²SCAN single point (14 atoms, 6×6×6 k-mesh, light settings): 17 s on 4 vCPUs (AMD EPYC).", "r²SCAN single point, 13 runs (spin-polarised): from 18 s (14 atoms, 6×6×6 k-mesh, light settings) to 80 s (28 atoms, 150 k-points) on 16 vCPUs (AMD EPYC), summing to 8.9 min.", "r²SCAN relaxation, 3 runs (28 atoms, spin-polarised): from 34 s (36 k-points, 6 steps) to 91 s (64 k-points, 5 steps) on 16 vCPUs (AMD EPYC), summing to 3.1 min.", "r²SCAN single point with band energies, 3 runs (28 atoms, 64 k-points, spin-polarised): from 29 s (bands at 6 k-points) to 83 s (bands at 43 k-points) on 16 vCPUs (AMD EPYC), summing to 2.5 min.", "Together these used 4.9 vCPU-hours."]}}